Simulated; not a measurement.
{"formula": "CeCoGe3", "space_group": "I4mm", "property": "orbital make-up of the electronic states", "method": {"name": "r²SCAN, with Löwdin's projections of the states", "program": "our DFT code", "known_error": "In our tests on 61 crystals, our DFT code and VASP agreed within 0.05 eV on a centre and 1 point on a share nine times in ten, but another choice of orbitals often changes a share by 10 to 60% of itself, and typically moves a centre by 0.1 eV, or by 0.3 for an early metal's d and 0.7 for a metal's p."}, "notes": ["Our DFT code projects the states on free atoms' orbitals, made orthogonal by Löwdin's method, and our own script averages over energy, so counts and shares are approximate.", "A shell's centre is the mean energy of the middle 80% of its filled states, over all its element's atoms, and its marks are the means around their 10% and 90% points. Its count includes its share of the bonds, so a formally empty shell has one too.", "Energies are from the Fermi level, and states are counted down to −12 eV, or −17 for Ce 5d, Ge 4s and Ge 4p. A shell may have gaps between its marks, so its centre is a mean and needn't be a level. Weight in a distant band can pull a mark far out, and the centre too.", "Densities of states are of both spins, and are converged to about 5%, except beside narrow peaks and in dips. Those at the Fermi level are averaged over about 0.1 eV, so beside a steep edge they take in its tail.", "The rest of the states lies in shells that aren't named, such as most elements' outer s, or in no orbital, as between the atoms. Most metals' empty p shells aren't projected on, so their neighbours' counts and shares take in part of that weight.", "The d shell of Ce is wide enough to take in part of the neighbours' states, so its weight in the filled states and at the Fermi level can be too high.", "These states are calculated without spin–orbit coupling, which would split Ce 4f.", "The remaining notes are on the crystal's structure and ground state.", "r²SCAN leaves the 4f electron of trivalent Ce at the Fermi level, which can make an insulator a metal. A partly filled 4f shell has several states in r²SCAN, and a calculation can end in one that is up to 0.1 eV per atom above the lowest.", "r²SCAN can give a metal moments that are too large, or that the real one lacks, and can choose the wrong order."], "values": {"filled_shells": {"Ce 5d": {"electrons_per_atom": 2.3, "centre_eV": -3.36, "lower_mark_eV": -9.1, "upper_mark_eV": -0.9}, "Ce 4f": {"electrons_per_atom": 1.2, "centre_eV": -0.49, "lower_mark_eV": -2.0, "upper_mark_eV": -0.1}, "Co 3d": {"electrons_per_atom": 8.0, "centre_eV": -1.94, "lower_mark_eV": -3.6, "upper_mark_eV": -0.9}, "Ge 4s": {"electrons_per_atom": 1.4, "centre_eV": -8.65, "lower_mark_eV": -11.4, "upper_mark_eV": -3.9}, "Ge 4p": {"electrons_per_atom": 2.6, "centre_eV": -3.48, "lower_mark_eV": -8.0, "upper_mark_eV": -1.1}}, "states_at_the_fermi_level_per_eV_per_atom": 0.43, "mean_states_per_eV_per_atom_in_ranges_from_the_fermi_level": {"−1.5 to 0 eV": 0.72, "−0.3 to 0 eV": 0.64, "0 to 0.3 eV": 0.37, "0 to 1.5 eV": 1.62}, "shares_at_the_fermi_level_percent": {"Ce 4f": 37, "Co 3d": 24, "Ge 4p": 22, "Ce 5d": 9, "Ge 4s": 5, "the rest": 3}, "states_at_the_fermi_level_per_eV_per_atom_of_its_element": {"Ce 5d": 0.2, "Ce 4f": 0.81, "Co 3d": 0.51, "Ge 4s": 0.034, "Ge 4p": 0.16}}, "structure": {"cell": {"a": 4.298, "c": 9.782}, "sites": [["Ce", "2a", 0, 0, 0], ["Co", "2a", 0, 0, 0.333], ["Ge", "2a", 0, 0, 0.5658], ["Ge", "4b", 0, 0.5, 0.2401]], "relaxed_in": "r²SCAN", "starting_structure": "a measured one from the Crystallography Open Database"}, "ground_state": {"method": "r²SCAN", "program": "our DFT code", "energy_above_hull_meV_per_atom": 0, "magnetic_order": "antiferromagnetic"}, "notes_on_the_results": {"notes": ["Within 1.5 eV of the Fermi level the density of states, per eV and atom and averaged over about 0.1 eV, is highest (3.92) at +1.40 eV. Within 1.5 eV of the Fermi level it is lowest (0.35) at +0.20 eV."]}, "run_times": {"this_property": ["Our DFT code, r²SCAN single point with density of states (10 atoms, 9×9×9 k-mesh, 17×17×17 k-mesh for the density of states, spin-polarised): 8.7 min on 32 vCPUs (AMD EPYC)."]}}